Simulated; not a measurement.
{"formula": "CsAcTa2O7", "space_group": "P4/mmm", "property": "refractive index and optical absorption", "method": {"name": "r²SCAN by independent particles, moved to HSE06's gap, without excitons, local fields, phonons or spin–orbit coupling", "program": "dft", "known_error": "In our tests on 54 crystals with direct gaps over 1.2 eV, it missed the refractive index measured below the gap by 3% on average, while Abbe numbers were about a quarter too high, and absorption near the edge was often only half the measured."}, "notes": ["The onsets share the error of HSE06's gap. In our tests on 25 oxides of early transition metals to which it gave 2 to 4 eV, HSE06 missed the measured gap, mostly an edge of absorption, by 0.4 eV on average, and was usually too wide.", "The remaining notes are on the crystal's structure and ground state.", "The gap in r²SCAN is typically 20 to 30% too narrow, by our tests."], "caution": "Some of these results are doubtful; see the notes after them.", "structure": {"cell": {"a": 3.916, "c": 11.51}, "sites": [["Cs", "1a", 0, 0, 0], ["Ac", "1b", 0, 0, 0.5], ["Ta", "2h", 0.5, 0.5, 0.2969], ["O", "1d", 0.5, 0.5, 0.5], ["O", "2h", 0.5, 0.5, 0.1426], ["O", "4i", 0, 0.5, 0.3322]], "relaxed_in": "r²SCAN", "starting_structure": "a calculated one from the Alexandria database"}, "values": {"refractive_index_at_long_wavelengths": 1.95, "electronic_permittivity": 3.8, "refractive_index_at_589_nm": 1.98, "refractive_index_at_589_nm_by_polarisation": {"across c": 1.97, "along c": 2.02}, "birefringence_at_long_wavelengths": 0.055, "birefringence_at_589_nm": 0.054, "abbe_number": 40, "onset_of_direct_absorption_at_1_per_μm_eV": 4.98, "onset_above_band_gap_eV": 1.05, "onset_of_direct_absorption_at_10_per_μm_eV": 5.77, "direct_absorption_at_589_nm_per_μm": 0, "efficiency_of_an_ideal_solar_cell_0.5_μm_thick_by_direct_absorption_percent": 0.0}, "ground_state": {"method": "r²SCAN", "program": "dft", "energy_above_hull_meV_per_atom": 0, "magnetic_order": "none"}, "notes_on_the_results": {"notes": ["Every transition is moved up by 1.06 eV, which makes the least direct gap 4.16 eV, as in HSE06. The band gap in HSE06 is 3.93 eV, and without phonons nothing is absorbed between the two.", "The transition across r²SCAN's least direct gap, at Γ, is weak: its Kane energy 2|p|²/m is 0.16 eV, as a mean over polarisations (0.23 across c and 0.00 along c). That is summed over the 3 transitions within about 0.03 eV of the lowest. The first transition at that point whose mean Kane energy is 1 eV or more lies 0.87 eV higher.", "Direct absorption that is under 1 per μm, but can still matter in a thick piece, begins at the least direct gap of 4.16 eV.", "Some polarisation reaches 1 per μm at 4.97 eV, and at 6.25 eV all of them do, a spread of 1.29 eV. By axis, it is first reached at 4.97 eV across c and 6.25 eV along c.", "Up to 11 eV, the mean ε₂, smoothed by 0.1 eV, has a peak of 6.0 at 7.9 eV.", "Spin–orbit coupling, which is left out, narrows the least direct gap by 0.17 eV, and may move the onsets by as much."]}, "run_times": {"this_property": ["HSE06 single point with band energies (11 atoms, 50 k-points, bands at 5 k-points): 23 s on 16 vCPUs (Intel Xeon).", "r²SCAN single point with independent-particle optics, 2 runs (11 atoms, 100 k-points): 25 s (1 k-point for the optics, 41 empty bands) and 4.8 min (59 empty bands, k·p interpolation between the k-points) on 4 vCPUs (Intel Xeon).", "Together these used 27 vCPU-minutes."]}}